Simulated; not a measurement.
{"formula": "Ba3TaN3Cl2", "space_group": "P6_3cm", "property": "elastic stiffness", "method": {"name": "r²SCAN, from the stresses under strains of about 1% with the atoms relaxed, at 0 K", "program": "dft", "known_error": "In our tests of r²SCAN on semiconductors and insulators without moments, the bulk modulus was typically 6% from the measured one (167 crystals), and the shear modulus 4%, mostly too high (57)."}, "notes": ["The constants are the independent ones, in Voigt's notation, with x along a and y in the plane of a and b.", "The first three moduli are a polycrystal's, as Hill's means of Reuss's and Voigt's bounds, and they give the sound speeds and the Debye temperature. The hydrostatic bulk modulus is a single crystal's, in the limit of zero pressure. The minimum conductivity is Cahill's estimate of what vibrations alone would carry in the same solid fully disordered, at high temperature, and isn't the crystal's.", "An elastically stable crystal can still have unstable vibrations.", "The values leave out spin–orbit coupling.", "The remaining notes are on the crystal's structure and ground state.", "The gap in r²SCAN is typically 20 to 30% too narrow, by our tests."], "values": {"bulk_modulus_GPa": 58.2, "shear_modulus_GPa": 29.7, "young_modulus_GPa": 76.2, "poisson_ratio": 0.28, "elastically_stable": true, "elastic_constants_GPa": {"C11": 104, "C12": 39.7, "C13": 34.0, "C33": 100, "C44": 25.3}, "density_g_per_cm3": 5.57, "hydrostatic_bulk_modulus_GPa": 58.2, "bulk_modulus_bounds_GPa": [58.2, 58.2], "shear_modulus_bounds_GPa": [29.4, 30.0], "universal_anisotropy_index": 0.1, "bulk_over_shear_modulus": 1.96, "young_moduli_along_x_y_z_GPa": [84.3, 84.3, 84.1], "linear_compressibilities_along_x_y_z_per_TPa": [5.46, 5.46, 6.28], "longitudinal_sound_speed_km_per_s": 4.19, "transverse_sound_speed_km_per_s": 2.31, "mean_sound_speed_km_per_s": 2.57, "debye_temperature_K": 268, "minimum_lattice_thermal_conductivity_W_per_m_K": 0.6}, "structure": {"cell": {"a": 15.079, "c": 6.407}, "sites": [["Ba", "6c", 0.1992, 0, 0], ["Ba", "12d", 0.1595, 0.4695, 0.4308], ["Ta", "6c", 0.423, 0, 0.9657], ["N", "6c", 0.4871, 0, 0.6896], ["N", "12d", 0.1143, 0.4035, 0.0072], ["Cl", "2a", 0, 0, 0.2488], ["Cl", "4b", "1/3", "2/3", 0.1893], ["Cl", "6c", 0.2293, 0, 0.4962]], "relaxed_in": "r²SCAN", "starting_structure": "a calculated one from the Materials Project"}, "ground_state": {"method": "r²SCAN", "program": "dft", "energy_above_hull_meV_per_atom": 0, "magnetic_order": "none"}, "run_times": {"this_property": ["r²SCAN relaxation in a fixed cell for the elastic constants, 5 runs (54 atoms, 20 k-points): from 52 s (5 steps) to 98 s (6 steps) on 16 vCPUs, summing to 6.0 min."]}}